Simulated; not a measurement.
{"formula": "Nb7Zn6", "space_group": "R-3m", "property": "Bader charges", "method": {"name": "r²SCAN, with Bader's analysis of the density", "program": "our DFT code", "known_error": "In our tests on over 100 crystals, our DFT code's and VASP's mean charges of an element differed by 0.01 e in the median, and by about 0.3 e at most, in perchlorates, where our DFT code's match a calculation with all the electrons."}, "notes": ["Sites are numbered by element in the order of the structure's list, and are given only where an element's atoms differ by 0.05 e or more.", "A Bader charge is not an oxidation state: in a salt it's usually smaller, and in an alloy it also counts how the atoms share the space.", "Our own script averages the atoms' charges, and gives any maximum of the density on a bond between two like atoms of a non-metal or metalloid to those atoms.", "Electrons between the atoms, as in an electride, count as an atom's unless the density has a maximum there."], "structure": {"cell": {"a": 5.075, "c": 27.883}, "sites": [["Nb", "3a", 0, 0, 0], ["Nb", "6c", 0, 0, 0.1675], ["Nb", "6c", 0, 0, 0.3487], ["Nb", "6c", 0, 0, 0.4562], ["Zn", "18h", 0.1638, 0.8362, 0.7456]], "relaxed_in": "r²SCAN", "starting_structure": "a calculated one from the Open Quantum Materials Database"}, "values": {"mean_charges_e": {"Nb": 0.45, "Zn": -0.53}, "charges_of_unlike_sites_e": {"Nb1": 0.28, "Nb2": 0.56, "Nb3": 0.54, "Nb4": 0.34}, "mean_basin_volumes_Å3": {"Nb": 17.1, "Zn": 14.6}}, "ground_state": {"method": "r²SCAN", "program": "our DFT code", "energy_above_hull_meV_per_atom": 45, "magnetic_order": "none"}, "run_times": {"this_property": ["Our DFT code, r²SCAN single point with Bader charges (13 atoms, 500 k-points): 51 s on 4 vCPUs (AMD EPYC)."]}}